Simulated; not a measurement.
{"material": "amorphous Hf₅₈Mg₄₂ oxide", "nominal_atomic_percent": {"Hf": 22.48, "Mg": 16.28, "O": 61.24}, "how_its_cells_were_made": "The learned potential PET-MAD-S 1.6 cooled 6 melts of about 98 atoms (starting temperature 4100 to 4400 K) at 90 to 280 K/ps, with its pressure corrected to DFT's, to 45% of their starting temperature, and then to 300 K in a few ps. VASP, in r²SCAN+rVV10 without spin, then relaxed each glass's atoms and volume at 0 K. Springs kept the hot anions from pairing. So fast a quench leaves more disorder than a real glass has, and the composition may really crystallise or unmix.", "cell": "Number 3 of 6. One cell's values scatter about the glass's.", "atoms_in_the_cell": {"Hf": 22, "Mg": 16, "O": 60}, "structure": {"method": "A learned potential's quench, last relaxed in r²SCAN+rVV10 by our DFT code.", "cubic_cell_side_angstrom": 10.498, "positions_angstrom": {"Hf": [[2.98, 0.77, 0.54], [2.8, 2.95, 3.55], [8.33, 2.62, 2.44], [3.35, 8.72, 8.35], [7.17, 3.79, 5.15], [8.66, 10.3, 0.8], [7.95, 1.52, 7.55], [0.7, 4.76, 0.97], [8.72, 6.9, 1.25], [7.87, 6.98, 4.32], [1.92, 5.52, 6.47], [5.72, 9.26, 6.26], [5.59, 0.74, 3.11], [9.39, 4.73, 7.38], [2.97, 0.54, 5.82], [4.99, 3.15, 7.71], [8.61, 10.33, 4.22], [2.1, 7.71, 0.58], [1.99, 2.67, 8.53], [7.44, 4.63, 10.01], [3.34, 8.64, 3.33], [0.65, 8.46, 6.14]], "Mg": [[3.72, 5.41, 9.66], [4.9, 5.91, 4.9], [10.01, 2.16, 9.7], [10.4, 7.4, 9.09], [8.21, 9.12, 8.73], [0.82, 0.54, 3.09], [6.43, 6.39, 7.36], [5.81, 4.97, 2.17], [10.38, 5.07, 4.23], [0.24, 8.04, 3.39], [10.35, 2.16, 5.67], [0.42, 10.35, 8.5], [6.01, 8.34, 1.21], [2.88, 5.64, 2.85], [5.32, 2.69, 0.17], [5.66, 0.04, 9.13]], "O": [[7.52, 8.0, 2.55], [7.56, 0.55, 2.36], [4.78, 1.35, 1.41], [4.01, 9.36, 5.09], [0.39, 5.86, 7.98], [9.87, 8.65, 7.67], [9.08, 4.85, 0.81], [5.48, 4.49, 9.36], [6.68, 2.48, 3.71], [0.82, 3.67, 9.88], [6.79, 6.28, 0.75], [6.66, 10.19, 4.68], [1.23, 4.33, 2.89], [6.82, 3.5, 1.15], [9.28, 8.5, 4.86], [3.95, 9.98, 9.85], [6.56, 5.39, 3.89], [1.44, 8.66, 9.44], [8.56, 3.35, 8.84], [4.96, 9.42, 2.46], [8.01, 5.97, 8.53], [5.69, 4.76, 6.47], [2.54, 5.55, 0.75], [4.36, 10.32, 7.35], [2.37, 7.46, 6.96], [9.04, 0.43, 9.21], [1.45, 9.46, 4.39], [3.71, 7.36, 9.92], [3.11, 4.89, 4.92], [8.66, 3.07, 6.32], [5.18, 7.89, 7.78], [4.11, 4.05, 2.52], [8.8, 3.98, 3.76], [6.35, 7.43, 5.58], [4.09, 1.47, 4.26], [9.54, 6.48, 3.04], [8.44, 5.64, 5.83], [9.65, 1.49, 3.73], [6.31, 2.28, 6.45], [0.27, 6.69, 0.46], [3.0, 4.54, 8.0], [3.63, 2.46, 9.72], [0.45, 4.2, 5.98], [1.41, 1.04, 9.77], [2.42, 9.54, 1.6], [9.39, 1.74, 0.97], [9.06, 8.38, 10.39], [9.87, 9.63, 2.38], [1.76, 9.98, 7.09], [3.33, 2.19, 6.99], [4.33, 6.91, 3.27], [1.86, 7.32, 2.62], [6.99, 10.12, 7.61], [6.19, 1.94, 8.95], [9.02, 0.53, 6.08], [2.05, 1.76, 2.12], [6.87, 9.67, 10.47], [1.61, 1.73, 4.85], [0.77, 6.71, 5.12], [0.26, 2.0, 7.71]]}}, "density": {"method": "The volume that VASP's r²SCAN+rVV10 gave after the learned potential's quench.", "known_error": "It was 4% from the measured density (root mean square) in 45 oxide glasses and dense films.", "g_per_cm3": 7.57}, "thermal_conductivity": {"method": "Calculated by the harmonic theory of Allen and Feldman, in r²SCAN+rVV10 without spin, by our plane-wave PAW DFT code. That relaxed the cell's atoms again at its volume, to 0.003 eV/Å, and found its force constants by perturbation theory, at 500 eV and Γ. They were interpolated to 4×4×4 wavevectors, with the long-ranged forces of the Born charges. A mode's diffusivity sums its couplings to the others by the heat flux, and we gave that sum's delta function a Gaussian's standard deviation of 1.2 meV, which is four spacings of the lower half of the modes. The modes have Bose–Einstein statistics, and the structure is frozen at every temperature. Anharmonicity, the long free paths of sound waves, any electrons' heat and a film's interfaces are left out.", "known_error": "It usually reads low, and it failed its check on films. For about 55 bulk oxide glasses at room temperature, it gave a median 0.8 of the measured value, and 0.65 to 1.1 for eight in ten. About a quarter of those were measured as diffusivities, which we multiplied by our own heat capacities. For 19 oxide and nitride films the median was 0.8 too, but that range was 0.5 to 1.6, and it predicted the changes between one laboratory's films no better than assuming none. In–Zn and In–Ga–Zn oxides read 0.45 to 0.75, and no oxide of Hf or Zr could be checked. Other temperatures are nearly unchecked, and the cold values can be much lower still, as Si₃N₄'s was at 100 K.", "cautions": ["Some of these results are doubtful; see the notes after them."], "at_300_k_w_per_m_k": 0.875, "along_x_y_and_z_at_300_k_w_per_m_k": [0.823, 0.91, 0.891], "by_temperature_w_per_m_k": {"100 K": 0.394, "150 K": 0.57, "200 K": 0.707, "250 K": 0.805, "300 K": 0.875, "400 K": 0.961, "500 K": 1.01, "600 K": 1.04}, "notes_on_the_results": {"cautions": ["In this cell, the Bragg reflections are near or over our limit for a glass, so there may be some crystalline order."]}}, "dielectric_response": {"method": "Perturbation theory in r²SCAN+rVV10 by our DFT code, on a shifted 2×2×2 mesh, with the ions' part from the harmonic modes at Γ. One soft mode can dominate that part in a cell.", "known_error": "These weren't themselves checked against measurements. In 356 oxide cells both constants were a median 2% above those of a method in VASP, whose static constant erred by about 25% against measured oxides. That one was 1.6 to 1.8 times too high for five of nine films with much La or Zr, and only 0.4 to 0.6 of the four highest measured constants, those of Nb₂O₅, SrTa₂O₆, LaLuO₃ and a bismuth borate.", "electronic_dielectric_constant": 3.88, "static_dielectric_constant": 15.8, "mean_born_charges_e": {"Hf": 4.74, "Mg": 2.15, "O": -2.31}}, "notes_on_the_results": {"remarks": ["1 of the 6 melts showed Bragg peaks at first, and ended amorphous only when cooled again, faster."]}, "run_times": ["r²SCAN+rVV10 relaxation, perturbation theory with a field and Allen–Feldman sums in our DFT code (98 atoms): 634 s on 16 vCPUs (AMD EPYC)."]}